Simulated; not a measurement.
{"formula": "HgCdSeS", "space_group": "R3m", "property": "point defect", "of": {"defect": "In on Cd's site"}, "method": {"name": "HSE06 supercell at one k-point, with the atoms held where r²SCAN+rVV10 left them after a search in PBEsol, and corrected for its size", "program": "VASP 6.6.1, with our DFT code for the band gap and the permittivities, and pydefect 0.10.1 for the correction"}, "notes": ["Charges from +1 to −1 were calculated, in a supercell of 48 atoms whose images lie 11.2 Å apart. There, at one mean-value k-point, away from Γ, VASP relaxed eleven defect structures with PBEsol, and then, with r²SCAN+rVV10, the best at each charge that the defect held. A relaxation stops, often at its first step in the second functional, once it is predicted to gain under 4 meV more in the first or 8 meV in the second, and that gain is counted. One that runs out of steps may have up to 50 meV left. The size correction (after Kumagai and Oba) uses a static permittivity of 13.1 to 15.6 by axis, from our DFT code's perturbation theory with r²SCAN. That functional gives this crystal a direct gap of only 0.21 eV, so the permittivity is a rough one, from a coarse k-mesh that avoids the points of high symmetry.", "A shallow level's depth isn't the hybrid's own, since the model takes its mass and permittivity from the study in r²SCAN.", "The remaining notes are on the crystal's structure and ground state.", "The ground state's two gaps alone don't show whether spin–orbit coupling has inverted the bands."], "caution": "Some of these results are doubtful; see the notes after them.", "structure": {"cell": {"a": 4.239, "c": 20.782}, "sites": [["Hg", "3a", 0, 0, 0], ["Cd", "3a", 0, 0, 0.4917], ["Se", "3a", 0, 0, 0.6192], ["S", "3a", 0, 0, 0.1227]], "relaxed_in": "r²SCAN+rVV10", "starting_structure": "a calculated one from the Alexandria database"}, "values": {"host_band_gap_eV": 0.69, "stable_charges": [1, 0], "transition_levels": [{"charges": "+1/0", "above_valence_band_eV": 0.69, "below_conduction_band_eV": 0.0, "kind": "shallow donor"}]}, "ground_state": {"method": "r²SCAN+rVV10", "program": "our DFT code", "energy_above_hull_meV_per_atom": 37, "magnetic_order": "none"}, "notes_on_the_results": {"notes": ["VASP then ran HSE06 on two of the defect's structures and on the perfect cell, with the atoms held. Those are the states that were stable in r²SCAN or might become so, and the hybrid hasn't tested any other charge. The valence-band top is the perfect cell's highest level, moved by r²SCAN's step from its k-point to the true top, and the gap of 0.7 eV is HSE06's by our DFT code. These values leave out spin–orbit coupling, which narrows the ground state's gap by 0.08 eV.", "As the Fermi level rises through the gap, the defect's charge goes from +1 to 0. (+1/0) is shallow: no deeper state of its electron was found, and a hydrogen-like model with a calculated band mass of 0.069 free-electron masses binds it by under 0.01 eV. No negative state was found to be stable in the gap.", "Counting from the valence-band top, the study from r²SCAN+rVV10's energies, in the same gap, has (+1/0) shallow, under 0.01 eV from the conduction-band bottom by a hydrogen-like model.", "At a charge of +1, it has 3 S at 2.50 Å and 1 Se at 2.58 Å, where Cd had 3 S at 2.56 Å and 1 Se at 2.65 Å.", "In HSE06 some of the charge is in a band at a charge of 0, so that state is left out.", "At a charge of −1 the extra electrons spread widely from each of the search's usual starting structures that settled in PBEsol, whose conduction band lies too low. So four distorted starting structures were relaxed again at a k-point where that band lies 0.64 eV higher. The lowest structure that kept those electrons localised was relaxed in r²SCAN+rVV10 at the usual k-point, and kept them there too.", "These further numbers aren't settled. A state at a charge of 0 isn't counted, since some of the charge is in a band. If it is counted, then by HSE06's own states, at +1 and 0, (+1/0) lies 0.88 eV inside the conduction band. The energy of so spread an electron depends on the cell. At its one k-point, the perfect crystal's lowest empty level lies 1.16 eV above the conduction-band bottom, and the electron gains up to 0.10 eV by exchange with itself.", "With so narrow a gap in r²SCAN the bands are far from parabolic, so the band mass is rough, and so is a shallow level's depth. Only the nearest neighbours are listed, so longer bonds may be left out.", "The remaining notes are on the crystal's structure and ground state.", "In r²SCAN+rVV10, a gap as narrow as this crystal's is often half the real one, or less."], "on_the_method": {"known_error": "Twenty donors' levels were 0.13 eV from measured ones on average, but the eight deeper than 0.1 eV were 0.3 off and the worst 1.2."}}, "run_times": {"this_property": ["Our DFT code, r²SCAN single point, 2 runs (4 atoms): 6 s (108 k-points) and 12 s (392 k-points) on 4 vCPUs (AMD EPYC).", "Our DFT code, r²SCAN single point with band energies, 4 runs (4 atoms, 242 k-points): from 7 s (bands at 12 k-points) to 20 s (bands at 150 k-points) on 4 vCPUs (AMD EPYC), summing to 45 s.", "Our DFT code, HSE06 single point with band energies, 2 runs (4 atoms, 196 k-points): 29 s (bands at 1 k-point) and 58 s (bands at 3 k-points) on 16 vCPUs (AMD EPYC).", "Our DFT code, r²SCAN single point with band energies (4 atoms, 196 k-points, bands at 4 k-points): 8 s on 4 vCPUs (Intel Xeon Platinum 8488C).", "Our DFT code, r²SCAN DFPT permittivity and Born charges with their ground state (4 atoms, 108 k-points): 4.6 min on 4 vCPUs (Intel Xeon Platinum 8259CL).", "Our DFT code, r²SCAN DFPT Γ-point phonons with their ground state (4 atoms, 108 k-points): 3.9 min on 4 vCPUs (Intel Xeon 6975P-C).", "pydefect, finite-size charge corrections, 12 runs: 2 to 3 s each on 4 vCPUs (AMD EPYC), summing to 33 s.", "Its runs, timed or not, include those on the perfect crystal, and the semilocal search for the defect's structures."]}}